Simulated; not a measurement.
{"formula": "BaAu(SeO3)2", "space_group": "C2/c", "property": "band gap and magnetic moments under pressure", "method": {"name": "r²SCAN, from cells of slightly less and more volume with the shape and atoms relaxed, at 0 K", "program": "dft", "known_error": "In our tests of r²SCAN on nine mostly stiff crystals without moments, the gap's dE/d ln V was on average 1.0 eV from the measured one and its dE/dP 7 meV per GPa, though a soft crystal's error per GPa can be many times that, and those tests say nothing of a magnet's slopes."}, "notes": ["The slopes leave out spin–orbit coupling, which can change them.", "The remaining notes are on the crystal's structure and ground state.", "r²SCAN can choose the wrong magnetic order, or give one to a crystal that really has none."], "caution": "Some of these results are doubtful; see the notes after them.", "structure": {"cell": {"a": 8.061, "b": 5.405, "c": 16.4, "beta": 88.4}, "sites": [["Ba", "4e", 0, 0.0305, 0.25], ["Au", "4a", 0, 0, 0], ["Se", "8f", 0.1212, 0.4981, 0.3993], ["O", "8f", 0.0038, 0.2349, 0.8957], ["O", "8f", 0.0367, 0.2815, 0.092], ["O", "8f", 0.1746, 0.4684, 0.3004]], "relaxed_in": "r²SCAN", "starting_structure": "a calculated one from the Open Quantum Materials Database"}, "values": {"gap_slope_with_pressure_meV_per_GPa": -18.3, "gap_slope_with_log_volume_eV": 0.48, "least_direct_gap_slope_with_log_volume_eV": 0.23, "log_moment_slope_with_log_volume": 0.32, "hydrostatic_bulk_modulus_GPa": 26.0}, "ground_state": {"method": "r²SCAN", "program": "dft", "energy_above_hull_meV_per_atom": 94, "band_gap_eV": 1.03, "band_gap_with_spin_orbit_eV": 0.99, "magnetic_order": "antiferromagnetic"}, "notes_on_the_results": {"notes": ["With 2% less and more volume (steps of 0.02 in ln V), and the shape and atoms relaxed, in the same magnetic order, the pressure changes by +0.53 and −0.51 GPa, which is a bulk modulus of 26.0 GPa. Each 1% of volume changes a by 0.90%, b by 0.00% and c by 0.11%, and the angles too.", "The r²SCAN gap changes by −11 meV when squeezed and by +9 meV when stretched, so dE/d ln V is 0.48 eV and dE/dP is −18.3 meV per GPa.", "The least direct gap changes by −6 meV when squeezed and by +3 meV when stretched, so its dE/d ln V is 0.23 eV and its dE/dP is −8.8 meV per GPa. The two sides differ, so that slope is rough.", "The integral of the spin density's size, which is 0.10 μB per atom, changes by −0.68% when squeezed and by +0.60% when stretched, so d ln m/d ln V is 0.32.", "A slope of under 1 eV in the volume is within the method's error, so even its sign is unsure.", "The remaining notes are on the crystal's structure and ground state.", "Without a U, the gap in r²SCAN of a compound with moments on an open d shell can be several times too narrow."]}, "run_times": {"this_property": ["r²SCAN relaxation in a fixed cell, 11 runs (40 atoms, 56 k-points, spin-polarised): from 71 s (3 steps) to 2.9 min (6 steps) on 16 vCPUs, summing to 22 min.", "r²SCAN single point with band energies, 3 runs (40 atoms, 56 k-points, bands at 53 k-points, spin-polarised): 91 s to 2.2 min each on 16 vCPUs (AMD EPYC), summing to 5.5 min.", "Together these used 7.2 vCPU-hours."]}}